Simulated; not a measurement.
{"formula": "HfZrFe", "space_group": "C2/m", "property": "magnetocrystalline anisotropy and orbital moments", "method": {"name": "r²SCAN with spin–orbit coupling, in the projected form, by second variation, summed by tetrahedra", "program": "dft", "known_error": "On 20 ferromagnetic metals in our tests, given their measured structures and orders, it had the measured easy direction for 16 and the anisotropy constant within a factor of two for 10, but another order can reverse its sign. r²SCAN has no unique form for spins that can tilt. On 60 random magnets with small cells, in the DFT code but with smearing, older PAW data and coarser k-meshes, the spin–orbit part in its multicollinear form, which we trust less, differed from the projected form's by a median of 21%, and had the other sign for 6. In the projected form, second variation came within 10% of self-consistent runs for 56 of the 58 of those that had both."}, "notes": ["With so heavy an element, second variation can be a third off a self-consistent result.", "The anisotropy is for 0 K, and includes the dipolar energy. We haven't tested the orbital moments against measurements.", "The remaining notes are on the crystal's structure and ground state.", "r²SCAN puts the magnetic metals Cr, Fe and Co too low in energy beside many of their compounds, so one that has been made can seem unstable, most of all where that element is among its competing phases.", "r²SCAN can give a metal moments that are too large, or that the real one lacks, and can choose the wrong order."], "values": {"anisotropy_constant_MJ_per_m3": 1.82, "anisotropy_energy_meV_per_magnetic_atom": 0.64, "easy_axis": "[0.23 0 1]", "hard_axis": "[1 0 0.39]", "direction_is_clear_of_the_k_point_error": true, "orbital_moments_μB": {"spins along [0.23 0 1]": {"Hf": -0.024, "Zr": -0.005, "Fe": 0.032}, "spins along b": {"Hf": -0.009, "Zr": -0.005, "Fe": 0.03}}}, "structure": {"cell": {"a": 11.073, "b": 3.337, "c": 7.346, "beta": 123.96}, "sites": [["Hf", "4i", 0.1622, 0, 0.0695], ["Zr", "4i", 0.4121, 0, 0.6269], ["Fe", "4i", 0.1345, 0, 0.6807]], "relaxed_in": "r²SCAN", "starting_structure": "a calculated one from the Alexandria database"}, "ground_state": {"method": "r²SCAN", "program": "dft", "energy_above_hull_meV_per_atom": 148, "magnetic_order": "antiferromagnetic"}, "notes_on_the_results": {"notes": ["In the calculated order, spins are parallel out to 3.34 Å, and opposed in all of the Fe–Fe pairs at 4.23 Å and in none at 4.27 Å. The real crystal's pattern can be another.", "Spin–orbit coupling is added to the collinear state by second variation. In r²SCAN the spin moments within atomic spheres are Hf ±0.12, Zr ±0.14, Fe ±1.55 μB.", "The easiest direction is [0.23 0 1]. Spins along b cost 0.64 meV per magnetic atom more, and along [1 0 0.39], the hardest, 1.19. The barrier between the first two is K = 1.82 MJ/m³, to within about 0.07 from the k-points and how they are summed.", "In meV per magnetic atom, the energy along b less that along [0.23 0 1] is made of +0.59 from spin–orbit coupling in second variation with smearing, +0.05 from removing the smearing and +0.00 from the dipolar fields between the atoms (without a sample's shape). Half the change in each element's spin–orbit energy is Hf +0.34, Zr +0.03, Fe +0.17. That splits what two elements cause together equally between them, and would add up to the first part if second order were exact.", "Orbital moments are means over a site's atoms, projected on orthogonalised (Löwdin) atomic orbitals, in second variation, and positive where parallel to the atom's spin.", "The dipolar part is summed over the spin density of the run without spin–orbit coupling. It leaves out each atom's field on itself, taking an atom to be all the points that lie nearest to it.", "In its projected form, r²SCAN sees the spin density only along the direction that is being tested, so a tilt of the spins away from that direction has no exchange field.", "The finest k-mesh has 1,440 points. The directions' energies are summed on it by tetrahedra, which have no smearing but converge more slowly with the k-mesh. The density, the spin and orbital moments and the elements' shares have a Gaussian smearing of 0.1 eV. The PAW data and the cutoff, of 561 eV, are the defaults of the DFT code."]}, "run_times": {"this_property": ["r²SCAN single point (12 atoms, 180 k-points, spin-polarised): 22 s on 8 vCPUs (Intel Xeon).", "NumPy and SciPy, dipolar sum over the spin density: 3 s on 8 vCPUs (Intel Xeon).", "r²SCAN single point with force-theorem magnetic anisotropy, continued from the converged state (12 atoms, 180 k-points, 1,440-point k-mesh for the non-self-consistent bands, spin-polarised): 7.2 min on 8 vCPUs (Intel Xeon).", "Together these used 61 vCPU-minutes."]}}